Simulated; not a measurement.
{"formula": "Mg2AlSi2", "space_group": "P4/mbm", "property": "orbital make-up of the electronic states", "method": {"name": "r²SCAN, with Löwdin's projections of the states", "program": "our DFT code", "known_error": "In our tests on 61 crystals, our DFT code and VASP agreed within 0.05 eV on a centre and 1 point on a share nine times in ten, but another choice of orbitals often changes a share by 10 to 60% of itself, and typically moves a centre by 0.1 eV, or by 0.3 for an early metal's d and 0.7 for a metal's p."}, "notes": ["Our DFT code projects the states on free atoms' orbitals, made orthogonal by Löwdin's method, and our own script averages over energy, so counts and shares are approximate.", "A shell's centre is the mean energy of the middle 80% of its filled states, over all its element's atoms, and its marks are the means around their 10% and 90% points. Its count includes its share of the bonds, so a formally empty shell has one too.", "Energies are from the Fermi level, and states are counted down to −17 eV. A shell may have gaps between its marks, so its centre is a mean and needn't be a level. Weight in a distant band can pull a mark far out, and the centre too.", "Densities of states are of both spins, and are converged to about 5%, except beside narrow peaks and in dips. Those at the Fermi level are averaged over about 0.1 eV, so beside a steep edge they take in its tail."], "caution": "Some of these results are doubtful; see the notes after them.", "structure": {"cell": {"a": 6.514, "c": 4.202}, "sites": [["Mg", "4g", 0.1789, 0.6789, 0], ["Al", "2b", 0, 0, 0.5], ["Si", "4h", 0.373, 0.873, 0.5]], "relaxed_in": "r²SCAN", "starting_structure": "a calculated one from the Alexandria database"}, "values": {"filled_shells": {"Al 3p": {"electrons_per_atom": 2.6, "centre_eV": -4.29, "lower_mark_eV": -9.5, "upper_mark_eV": -0.9}, "Si 3p": {"electrons_per_atom": 3.5, "centre_eV": -3.76, "lower_mark_eV": -7.6, "upper_mark_eV": -1.0}}, "states_at_the_fermi_level_per_eV_per_atom": 0.29, "mean_states_per_eV_per_atom_in_ranges_from_the_fermi_level": {"−1.5 to 0 eV": 0.3, "−0.3 to 0 eV": 0.27, "0 to 0.3 eV": 0.3, "0 to 1.5 eV": 0.36}, "shares_at_the_fermi_level_percent": {"Si 3p": 41, "Al 3p": 17, "the rest": 42}, "states_at_the_fermi_level_per_eV_per_atom_of_its_element": {"Al 3p": 0.24, "Si 3p": 0.3}}, "ground_state": {"method": "r²SCAN", "program": "our DFT code", "energy_above_hull_meV_per_atom": 124, "magnetic_order": "none"}, "notes_on_the_results": {"notes": ["Within 1.5 eV of the Fermi level the density of states, per eV and atom and averaged over about 0.1 eV, is highest (0.43) at +1.10 eV. Within 1.5 eV of the Fermi level it is lowest (0.26) at −0.20 eV.", "The rest of the states lies in shells that aren't named, such as most elements' outer s, or in no orbital, as between the atoms. At the Fermi level it is so large that the named shells are a poor description. Most metals' empty p shells aren't projected on, so their neighbours' counts and shares take in part of that weight."]}, "run_times": {"this_property": ["Our DFT code, r²SCAN single point with density of states (10 atoms, 324 k-points, 1,600-point k-mesh for the density of states): 12 s on 16 vCPUs (AMD EPYC)."]}}